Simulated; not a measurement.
{"formula": "Ca7SnGe2N2", "space_group": "Cmmm", "property": "optical response and colour of a metal", "method": {"name": "r²SCAN", "program": "dft", "known_error": "In our tests on 21 metals, its reflectance near 633 nm missed the measured one by 4 percentage points in the median, but by 19 to 28 in copper, TiN and AuAl₂, and in an earlier test by 38 in VN."}, "notes": ["The spectrum is that of independent particles, without local fields or spin–orbit coupling. The free electrons' damping isn't calculated, but taken as 0.1 eV. The transitions between bands are smeared by 0.1 eV, and their lifetimes, which would smooth peaks and dips, are left out.", "A reflectance is a flat surface's at normal incidence, and the colour is that of its mirror reflection in daylight. They and ε are means over polarisations. The film is free-standing and has that mean ε, and the sunlight is AM1.5G. The sphere is far smaller than the wavelength, and a value for a range is a mean over photon energy. The dip is the lowest clear local minimum from 390 to 750 nm, and its place is only rough.", "The lowest plasmon is taken as the first energy at which ε₁ rises through zero with an ε₂ under 2, or under 5 if that zero is sharp. The strongest peak of energy loss can lie far higher."], "structure": {"cell": {"a": 4.781, "b": 23.637, "c": 4.848}, "sites": [["Ca", "2a", 0, 0, 0], ["Ca", "4i", 0, 0.2017, 0], ["Ca", "4i", 0, 0.3994, 0], ["Ca", "4j", 0, 0.0992, 0.5], ["Sn", "2c", 0.5, 0, 0.5], ["Ge", "4j", 0, 0.2853, 0.5], ["N", "4i", 0, 0.1062, 0]], "relaxed_in": "r²SCAN", "starting_structure": "a calculated one from the Open Quantum Materials Database"}, "values": {"unscreened_plasma_energy_of_free_electrons_eV": 1.98, "least_unscreened_plasma_energy_over_polarisations_eV": 0.53, "polarisation_of_plasmon_and_onset": "along a", "lowest_plasmon_eV": 7.71, "interband_onset_eV": null, "reflectance_percent": {"450 nm": 38, "550 nm": 36, "633 nm": 40, "650 nm": 40}, "permittivity_at_633_nm": {"ε1": 6.6, "ε2": 11}, "dip_in_reflectance": {"wavelength_nm": 580, "reflectance_percent": 35}, "interband_ε2": {"0.5 eV": 8.9, "0.75 eV": 5.7, "1 eV": 5.0, "1.25 eV": 4.7, "1.5 eV": 6.4, "2 eV": 10, "3 eV": 9.3, "5 eV": 5.7}, "colour_CIELAB": {"L*": 67, "a*": 0, "b*": -1, "C*": 1}, "sunlight_absorbed_by_an_opaque_piece_percent": 64, "daylight_through_a_10_nm_film_percent": 41, "width_of_hyperbolic_range_eV": 0.3, "absorption_of_a_small_sphere_in_water_um2_per_um3": {"400 to 700 nm": 13, "700 to 1350 nm": 3.9}, "mean_interband_ε2_from_800_to_2500_nm": 5.7}, "ground_state": {"method": "r²SCAN", "program": "dft", "energy_above_hull_meV_per_atom": 13, "magnetic_order": "none"}, "notes_on_the_results": {"notes": ["The free electrons' plasma energy is 1.98 eV (2.8 along a, 0.5 along b and 1.9 along c). The plasmon is given for light polarised along a, where the crystal conducts best. That polarisation's ε₁ first rises through zero at 0.90 eV, but with an ε₂ of 10 that is too damped to count as a plasmon. The lowest zero that is sharp, or has little loss, is the plasmon at 7.71 eV. By axis, the lowest plasmons are: 7.71 eV (a zero at 0.90 eV is too damped) along a, 5.79 eV (a zero at 3.67 eV is too damped) along b and none under 8 eV (a zero at 0.73 eV is too damped) along c.", "Up to 8 eV, the mean ε₂ of the transitions between bands has local peaks of 12 at 1.9 eV and 13 at 3.4 eV. For light polarised along a, the ε₂ of the transitions between bands is already over 1 at 0.3 eV, the lowest energy that is looked at, so no onset is given. A clear window, in which it stays under 1 just above the plasmon, is looked for only where the plasmon lies under 5 eV.", "At 633 nm, by axis, ε is 4.3 + 14i along a, 4.9 + 16i along b and 10 + 3.8i along c. Depending on the polarisation, it reflects 43% along a, 46% along b and 30% along c, a contrast of 16 points.", "Between 0.5 and 5 eV, a small sphere of it in water absorbs with its most prominent peak at 0.66 eV, where its cross-section for each volume is 7.6 μm² per μm³ and ε is −2.3 + 3.8i for the polarisation that absorbs most. By 5 eV that cross-section has risen further, to 92. The sphere's plasmon needs ε₁ near −3.5 and a small ε₂.", "From 0.3 eV, the lowest energy that is looked at, to 0.60 eV the crystal is hyperbolic: ε₁ is negative for one polarisation and positive for another, and in both larger in size than ε₂. The loss matters least at 0.44 eV, where ε is −31 + 26i along a, 13 + 7.6i along b and −17 + 11i along c. Its upper end is set by the negative ε₁, and just beyond it ε is −4.4 + 4.5i along c."]}, "run_times": {"this_property": ["r²SCAN single point with independent-particle optics (12 atoms, 270 k-points, 135-point k-mesh for the optics, 174 bands, k·p interpolation between the k-points): 2.5 min on 4 vCPUs (AMD EPYC)."]}}